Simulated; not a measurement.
{"formula": "K2CaCdP2", "space_group": "Ibam", "property": "band gap", "method": {"name": "HSE06, without phonons or spin–orbit coupling, but for the values that name the coupling", "program": "dft", "known_error": "In our tests on 150 semiconductors to which it gave 1 to 4 eV, HSE06 missed the measured gap by 0.3 eV on average, and was up to about 1 eV too narrow in ionic ones."}, "notes": ["HSE06's band edges were sought on its k-mesh, at points where the ground state's bands lie at or near their edges, and where its own levels pointed to a narrower gap. So a place that symmetry doesn't fix is usually taken from those bands, and is only rough.", "Coordinates of k are in the reciprocal axes of the conventional cell."], "structure": {"cell": {"a": 6.646, "b": 14.976, "c": 6.719}, "sites": [["K", "8j", 0.2195, 0.3176, 0], ["Ca", "4a", 0, 0, 0.25], ["Cd", "4b", 0.5, 0, 0.25], ["P", "8j", 0.2371, 0.5977, 0]], "relaxed_in": "r²SCAN+rVV10", "starting_structure": "a calculated one from the Alexandria database"}, "values": {"band_gap_eV": 1.82, "gap_type": "indirect", "valence_top_at": "near k = (0.44, 0, 0)", "conduction_bottom_at": "Γ", "least_direct_gap_eV": 2.07, "least_direct_gap_at": "Γ", "band_gap_with_spin_orbit_eV": 1.82}, "ground_state": {"method": "r²SCAN+rVV10", "program": "dft", "energy_above_hull_meV_per_atom": 0, "band_gap_eV": 1.55, "magnetic_order": "none"}, "notes_on_the_results": {"notes": ["Spin–orbit coupling doesn't change the gap in r²SCAN on this structure, and so is taken not to change HSE06's."]}, "run_times": {"this_property": ["HSE06 single point with band energies (12 atoms, 32 k-points, bands at 4 k-points): 23 s on 16 vCPUs (Intel Xeon).", "r²SCAN single point, 2 runs (12 atoms): 10 s (32 k-points) and 17 s (120 k-points) on 4 vCPUs (Intel Xeon).", "r²SCAN single point with band energies, 2 runs (12 atoms, 32 k-points): 10 s (bands at 11 k-points) and 29 s (bands at 47 k-points) on 4 vCPUs.", "r²SCAN+SOC single point with band energies (12 atoms, 32 k-points, with a search for the band edges over many further k-points): 34 s on 16 vCPUs (Intel Xeon).", "Together these used 20 vCPU-minutes.", "Of these, the runs added for a study of the band edges with spin–orbit coupling (methods run: r²SCAN, r²SCAN+SOC) used 13 vCPU-minutes.", "A calculation may also rest on runs that weren't added for it."]}}